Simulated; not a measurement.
{"formula": "LaY2In2", "space_group": "Cmcm", "property": "relaxed structure and formation energy", "method": {"name": "r²SCAN", "program": "dft", "known_error": "On alloys and other crystals with few anions or none in our tests, it missed measured formation enthalpies by 0.05 eV per atom and volumes by 1.5% on average. Its competing phases and elements may have used any of our builds. Put on one zero, their energies agreed within 0.13 meV per atom in nine of ten, but about one magnetic run in fifty ended in another state."}, "notes": ["The hull is built from a list of measured and predicted phases of these elements, in the same method. Most of those were relaxed by a learned potential and then loosely by DFT, which in a few left the potential's cell as it was.", "In our tests the cohesive energies of 22 transition metals missed by 0.4 eV per atom on average, and a compound carries its elements' errors in proportion.", "The states at the Fermi level are averaged over about 0.1 eV.", "A label such as Y1 counts that element's sites, in the structure's order.", "The formation energy is relative to double hcp La, hcp Y (ferromagnetic in r²SCAN, unlike the real metal; the moments lower that metal by about 40 meV per Y atom) and tetragonal In.", "Our list of phases has no other structure of this formula, so none was compared."], "structure": {"cell": {"a": 3.855, "b": 28.154, "c": 5.474}, "sites": [["La", "4c", 0, 0.1441, 0.25], ["Y", "4c", 0, 0.7631, 0.25], ["Y", "4c", 0, 0.9488, 0.25], ["In", "4c", 0, 0.3531, 0.25], ["In", "4c", 0, 0.5428, 0.25]], "relaxed_in": "r²SCAN", "before_relaxation": {"source": "a calculated one from the Alexandria database", "space_group": "Cmcm", "cell": {"a": 3.819, "b": 28.249, "c": 5.503}, "sites": [["La", "4c", 0, 0.1459, 0.25], ["Y", "4c", 0, 0.764, 0.25], ["Y", "4c", 0, 0.9502, 0.25], ["In", "4c", 0, 0.3557, 0.25], ["In", "4c", 0, 0.5447, 0.25]]}}, "values": {"formation_energy_eV_per_atom": -0.478, "energy_above_hull_meV_per_atom": 108, "cohesive_energy_eV_per_atom": 3.87, "band_gap_eV": 0.0, "states_at_fermi_level_per_eV_per_atom": 0.94, "unenhanced_sommerfeld_coefficient_mJ_per_K2_per_mol_of_atoms": 2.23, "density_g_per_cm3": 6.11, "volume_Å3_per_atom": 29.71, "magnetic_order": "none", "dimensions_of_bonding": 3, "is_polar": false, "nearest_neighbours_Å": {"Y–In": 3.18, "La–In": 3.35}, "neighbours": {"La": "6 In (4 at 3.35 and 2 at 3.44 Å), 6 Y (2 at 3.78, 2 at 3.79 and 2 at 3.86 Å) and 2 La at 3.86 Å", "Y1": "2 In at 3.18 Å, 6 Y (4 at 3.43 and 2 at 3.86 Å) and 4 La (2 at 3.78 and 2 at 3.86 Å)", "Y2": "8 In (2 at 3.27, 2 at 3.31 and 4 at 3.36 Å), 2 La at 3.79 Å and 2 Y at 3.86 Å", "In1": "4 Y (2 at 3.18 and 2 at 3.31 Å) and 4 La at 3.35 Å", "In2": "6 Y (2 at 3.27 and 4 at 3.36 Å), 2 La at 3.44 Å and 2 In at 3.65 Å"}, "lowest_mixture_of_other_formulas": [{"formula": "Y3In2", "space_group": "I4/mcm", "share_of_atoms": 0.583, "formation_energy_eV_per_atom": -0.592, "structure_is_by_analogy": true}, {"formula": "La5In3", "space_group": "I4/mcm", "share_of_atoms": 0.267, "formation_energy_eV_per_atom": -0.547, "structure_is_by_analogy": true}, {"formula": "La2Y3In4", "space_group": "P2_1/c", "share_of_atoms": 0.15, "formation_energy_eV_per_atom": -0.635, "structure_is_by_analogy": true}], "energy_above_that_mixture_meV_per_atom": 108}, "notes_on_the_results": {"notes": ["DFT reaches this structure both by itself and after a learned potential has taken the relaxation's first steps. No distortion of lower symmetry was looked for, except any that an order of spins or orbitals brings, so the crystal may be unstable against one.", "No lower state came from starting with parallel or opposed spins."]}, "run_times": {"relaxation_and_ground_state": ["The learned potential PET-MAD, first guess at the structure, which DFT may not use (10 atoms): 14 s on 4 vCPUs (AMD EPYC).", "r²SCAN single point, 10 runs (10 atoms): from 17 s (120 k-points, light settings) to 86 s (120 k-points, spin-polarised, light settings) on 4 vCPUs (Intel Xeon), summing to 7.8 min.", "r²SCAN single point, 9 runs: from 6 s (10 atoms, 405 k-points) to 61 s (20 atoms, 100 k-points, spin-polarised, light settings) on 16 vCPUs, summing to 4.5 min.", "r²SCAN relaxation, 2 runs (10 atoms): 6 s (80 k-points, 4 steps) and 12 s (160 k-points, 6 steps) on 16 vCPUs (AMD EPYC).", "r²SCAN single point with band energies (10 atoms, 160 k-points, bands at 152 k-points): 9 s on 16 vCPUs (AMD EPYC).", "Together these used 1.9 vCPU-hours."]}}